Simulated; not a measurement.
{"formula": "Tl3Tb2DyTe6", "space_group": "C2/m", "property": "band gap", "method": {"name": "HSE06, without phonons or spin–orbit coupling, but for the values that name the coupling", "program": "our DFT code", "known_error": "In our tests on six semiconductors with 4f electrons in the core, HSE06's gap was narrower than the measured one, mostly an edge of absorption, by 0.35 eV on average and by up to 0.6."}, "notes": ["HSE06's band edges were sought on its k-mesh, at points where the ground state's bands lie at or near their edges, and where its own levels pointed to a narrower gap. So a place that symmetry doesn't fix is usually taken from those bands, and is only rough.", "Real 4f levels can lie within the gap, and absorb light below it.", "Coordinates of k are in the reciprocal axes of the conventional cell.", "The remaining notes are on the crystal's structure and ground state.", "Tb and Dy are calculated as trivalent, with their 4f electrons held in the core, so those moments and levels are left out. Their PAW files are pslibrary's, regenerated with an added f projector that was set by agreement with VASP.", "The ground state's values with spin–orbit coupling are our DFT code's without it, plus the changes that VASP finds in r²SCAN, since our DFT code can't add it with our PAW files that hold 4f electrons in the core."], "caution": "The crystal's structure or ground state is in some doubt; see the notes after the results.", "structure": {"cell": {"a": 7.639, "b": 13.232, "c": 8.481, "beta": 107.47}, "sites": [["Tl", "2a", 0, 0, 0], ["Tl", "4g", 0, 0.3329, 0], ["Tb", "4h", 0, 0.1666, 0.5], ["Dy", "2d", 0, 0.5, 0.5], ["Te", "4i", 0.2399, 0, 0.7163], ["Te", "8j", 0.2381, 0.3339, 0.7159]], "relaxed_in": "r²SCAN+rVV10", "starting_structure": "a calculated one from the Alexandria database"}, "values": {"band_gap_eV": 0.94, "gap_type": "indirect", "valence_top_at": "zone-boundary point k = (0, 0, 0.5)", "conduction_bottom_at": "zone-boundary point k = (0.5, 0.5, −0.5)", "least_direct_gap_eV": 1.63, "least_direct_gap_at": "near k = (0, 0.1, 0.5)", "band_gap_with_spin_orbit_eV": 0.82, "least_direct_gap_with_spin_orbit_eV": 1.38}, "ground_state": {"method": "r²SCAN+rVV10", "program": "our DFT code", "energy_above_hull_meV_per_atom": 0, "band_gap_eV": 0.72, "band_gap_with_spin_orbit_eV": 0.6, "magnetic_order_without_4f_moments": "none"}, "notes_on_the_results": {"notes": ["The gap with spin–orbit coupling is HSE06's, less the 0.12 eV that the coupling takes from the gap in VASP's r²SCAN on this structure. That is only an estimate, and may be too wide, since VASP's band edges weren't searched for. The least direct gap with it is estimated in the same way. The coupling can't be added in our DFT code, since our PAW files with 4f electrons in the core are only scalar-relativistic.", "The remaining notes are on the crystal's structure and ground state.", "The ground state's band edges weren't searched for again with spin–orbit coupling, so its gap with that may be too wide."]}, "run_times": {"this_property": ["Our DFT code, HSE06 single point with band energies (12 atoms, 36 k-points, bands at 6 k-points): 3.1 min on 32 vCPUs (Intel Xeon)."]}}